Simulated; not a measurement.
{"formula": "TlFeCrF6", "space_group": "Cc", "property": "refractive index and optical absorption", "method": {"name": "r²SCAN+U by independent particles, moved to HSE06's gap, without excitons, local fields, phonons or spin–orbit coupling", "program": "dft", "known_error": "We have no test on magnets, and in our tests on 54 other crystals with direct gaps over 1.2 eV, it missed the refractive index measured below the gap by 3% on average."}, "notes": ["In a magnet one shift for all transitions is crude, and those within an ion's own shell, which colour many such crystals, are missing. If p, d or f levels of Tl form a band edge, spin–orbit coupling mixes them, which can brighten a weak or forbidden transition, though not one that parity forbids, and can shrink the spread between polarisations.", "The onsets share the error of HSE06's gap. In our tests on 44 magnetic insulators of 3d metals, HSE06 missed the measured gap, mostly an edge of absorption, by 0.7 eV on average, and was usually too wide.", "Coordinates of k are in the reciprocal axes of the conventional cell.", "The remaining notes are on the crystal's structure and ground state.", "The crystal's structure is within 0.1 Å of space group P-31c.", "In our tests on five chlorides and bromides, the gap in r²SCAN with a U was up to 1.5 eV too narrow. We have tested no fluoride, whose gap may be several eV too narrow.", "r²SCAN+U can choose the wrong magnetic order, or give one to a crystal that really has none.", "With a U, an order of the d orbitals can distort a crystal far more than it really does."], "caution": "Some of these results are doubtful; see the notes after them.", "structure": {"cell": {"a": 5.401, "b": 9.276, "c": 11.969, "beta": 90.18}, "sites": [["Tl", "4a", 0, 0.0001, 0], ["Fe", "4a", 0.0011, 0.3322, 0.25], ["Cr", "4a", 0.0016, 0.3331, 0.7498], ["F", "4a", 0.1282, 0.486, 0.8405], ["F", "4a", 0.1695, 0.1898, 0.8373], ["F", "4a", 0.2046, 0.1831, 0.3379], ["F", "4a", 0.2924, 0.3207, 0.6595], ["F", "4a", 0.3301, 0.3067, 0.1602], ["F", "4a", 0.3719, 0.0087, 0.1633]], "relaxed_in": "r²SCAN+U (U = 2.5 eV on Fe and 1 eV on Cr)", "starting_structure": "a calculated one from the Alexandria database"}, "values": {"refractive_index_at_long_wavelengths": 1.6, "electronic_permittivity": 2.55, "refractive_index_at_589_nm": 1.62, "birefringence_at_long_wavelengths": 0.007, "birefringence_at_589_nm": 0.008, "abbe_number": 37, "onset_of_direct_absorption_at_1_per_μm_eV": 4.21, "onset_above_band_gap_eV": 0.88, "onset_of_direct_absorption_at_10_per_μm_eV": 6.07, "direct_absorption_at_589_nm_per_μm": 0, "efficiency_of_an_ideal_solar_cell_0.5_μm_thick_by_direct_absorption_percent": 0.0}, "ground_state": {"method": "r²SCAN+U", "program": "dft", "energy_above_hull_meV_per_atom": 30, "magnetic_order": "ferromagnetic", "kind_of_order_is_decided_in_this_method": false}, "notes_on_the_results": {"notes": ["Every transition is moved up by 0.69 eV, which makes the least direct gap 3.97 eV, as in HSE06. The band gap in HSE06 is 3.33 eV, and without a phonon or the flip of a spin nothing is absorbed between the two.", "The transition across r²SCAN+U's least direct gap, at the zone-boundary point k = (0.5, 0.5, 0), is forbidden or nearly so: its Kane energy 2|p|²/m is under 0.01 eV. The first transition at that point whose mean Kane energy is 1 eV or more lies 2.34 eV higher.", "Some polarisation reaches 1 per μm at 4.19 eV, but from 4.35 to 4.50 eV none does, and only at 4.57 eV do they all. The first polarisation lies along a and the last nearly perpendicular to the ab plane, 85° apart. In between, the strongest absorption falls back to 0.45 per μm, at 4.43 eV.", "Up to 11 eV, the mean ε₂, smoothed by 0.1 eV, has peaks of 0.23 at 4.8 eV, 2.9 at 7.8 eV, 3.9 at 8.7 eV and 1.9 at 10.4 eV.", "A weaker band lies below the main absorption, and the onset at 1 per μm may be either's.", "The remaining notes are on the crystal's structure and ground state.", "The crystal's relaxation began in space group P-31c with 18 atoms in the primitive cell, and didn't keep that symmetry.", "The magnetic order is undecided, since the lowest states are too close to rank with confidence."]}, "run_times": {"this_property": ["HSE06 single point with band energies (18 atoms, 30 k-points, bands at 7 k-points, spin-polarised): 2.4 min on 16 vCPUs (Intel Xeon).", "r²SCAN+U single point with independent-particle optics (18 atoms, 128 k-points, 32-point k-mesh for the optics, 173 bands, k·p interpolation between the k-points, spin-polarised): 72 s on 16 vCPUs (Intel Xeon).", "r²SCAN+U single point with independent-particle optics (18 atoms, 128 k-points, 1 k-point for the optics, 51 empty bands, spin-polarised): 2.1 min on 16 vCPUs (Intel Xeon).", "Together these used 91 vCPU-minutes."]}}